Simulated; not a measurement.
{"title": "On CoCl₂(10-14) with one added CoCl₂ unit, one Co atom takes 1 N₂H₄", "sort": "ligand addition", "process": "A model of a step in thermal atomic layer etching. Materials and reagents are varied systematically, so this pair needn't be a known or workable etch.", "surface": "CoCl₂(10-14) with one added CoCl₂ unit. The reacting atom is the added Co. As prepared it has 4 Cl as neighbours, of which 1 Cl is terminal. But the starting surface here is a rebuilt form that a search found, 0.15 eV below the prepared one in r²SCAN+rVV10, in which the Co atom has moved 2.9 Å and has 4 Cl as neighbours.", "notation": "Each energy is that of its equation's right side less the left, so it's negative where energy is released. What isn't in square brackets is a gas.", "series": [{"series": "On chlorides, heavier halides and chlorinated surfaces, a metal atom takes 1 N₂H₄", "what_changes": "the surface", "here": "CoCl₂(10-14) with one added CoCl₂ unit"}, {"series": "On CoCl₂(10-14) with one added CoCl₂ unit, one Co atom takes 1 of a neutral base", "what_changes": "the ligand", "here": "N₂H₄"}, {"series": "On CoCl₂(10-14) with one added CoCl₂ unit, one Co atom takes one N₂H₄ after another", "what_changes": "their number", "here": 1}], "method": {"slab": "The slab was cut from the crystal, at r²SCAN+rVV10's lattice, as a stoichiometric and nonpolar one whose ending the learned potential PET-MAD chose. Both its sides were relaxed in r²SCAN+rVV10 before its lowest atoms were held. One formula unit was then put on top, in the lowest place that the potential found, as a model of a rough surface. Its ions start in high spin, all parallel. The searches for lower electronic states keep that order, and no Hubbard U is used. For this record DFT relaxed all but the 18 held atoms of the slab's 75 (Co₂₅Cl₅₀), in a periodic cell of 12.70 by 12.70 Å at 67° (1.49 nm²) that is 30 Å high.", "dft": "Plane-wave PAW DFT in our DFT code, with a cutoff of 570 eV (around which the plane waves fade out), the Γ point alone, Gaussian smearing of 0.02 eV and a dipole correction. Each gas is one molecule in a box, at the same cutoff. Structures were converged on r²SCAN+rVV10's own forces, to 0.03 eV/Å unless a doubt says otherwise, by our optimiser, in which a learned potential only chooses the next point. Each energy is then a single point with a search for lower electronic states, magnetic ones included. The values in HSE06-D3(BJ), rev-vdW-DF2, RPBE and ωB97M-V are such single points on r²SCAN+rVV10's structures, and not those methods' own minima or saddles. RPBE has no dispersion term, so can put a state that dispersion binds, as it does a large adsorbed molecule, far too high.", "search": "Each changed surface was searched with the potential PET-MAD-S 1.6, learned from r²SCAN without spin, with D3(BJ) added, in 192 to 480 relaxations from random starts, short hot dynamics, ligands placed anew and hops of anions. That potential was shown Mg in place of Co, and Zn for the reacting atom. The lowest forms were then annealed and ranked again by a second learned potential, for further starts. Only forms in which every ligand is whole and bonded to the reacting atom, and no other metal atom has moved by over 1.6 Å, were counted. Those counts include a deeper search, from new starts and with more moves of anions, for the surface without its Co atom and 2 Cl. The vacancy was also searched without the limit on moves, which gained 0.1 eV at most. More starts were then made from these states' forms and their relatives' (with other ligands, or more or fewer, on this slab or a like one), and most were first relaxed and ranked with a second learned potential. Such a start led DFT to the given form of [the starting surface]. This record's counts and times leave out that ranking, and the starts that weren't kept. Molecules' shapes and spins were searched with the learned potential OrbMol-v2. DFT relaxed the lowest one or few of each, and its own lowest is given. A lower form may exist.", "crystal": "The bulk crystal is CoCl₂ in the space group R-3m, relaxed in r²SCAN+rVV10, with a 7×7×7 mesh of k-points. It starts as a ferromagnet, and its largest moment in μB ends at 2.7 in HSE06-D3(BJ), 2.5 in RPBE, 2.5 in rev-vdW-DF2, 2.6 in r²SCAN+rVV10 and 2.7 in ωB97M-V."}, "known_errors": ["This sort of step hasn't been checked against measurements on surfaces.", "A search with twice the effort and another seed led DFT to a form of one of the changed surfaces over 0.1 eV lower in 11 of 46 repeated cases (by up to 1.33 eV). Those repeats were made without any deeper search. On halides, slabs with 1.5 to 2.1 times the atoms changed 12 cases' energies by 0.076 eV on average (2.1% of their mean size), and by at most 0.22. VASP, on the same structures and where it found the same total moments, changed 26 cases' energies by 0.035 eV on average (1.3% of their mean size), and by at most 0.18. A finer k-mesh changed 24 cases' energies by 0.007 eV on average (0.2% of their mean size), and by at most 0.08.", "With two or more ligands on the atom, one search alone can miss a far lower form. ", "Molecules and crystals passed our check of the changes between like cases, against measured or tabulated enthalpies, which include the vibrations that these energies lack. r²SCAN+rVV10's mean errors, with their shares of the enthalpies' mean size, were 0.17 eV (5%) for 19 sublimations of halides, 0.10 eV (9%) for 13 gaseous dimers and adducts, 0.31 eV (33%) for 9 gas reactions that each exchange two to four F for Cl (half of it from InF₃ alone) and 0.33 eV (35%) for 4 reactions that form gaseous acetylacetonates. In the first two groups its values mostly lie above the enthalpies. On r²SCAN+rVV10's structures the four shares were 4, 8, 50 and 52% in HSE06-D3(BJ); 11, 10, 39 and 46% in rev-vdW-DF2; 43, 42, 41 and 53% in RPBE; 4, 5, 35 and 24% in ωB97M-V.", "Energies are electronic ones, extrapolated to no smearing, with no zero-point, thermal or entropy terms and no spin–orbit coupling. They hold for this slab and coverage, and the slab's size wasn't varied for this case.", "These are differences between minima. No barrier was calculated, nor any decomposition of the ligands, and each gas is the one written molecule, though some would condense or form larger ones."], "values": [{"quantity": "energy to take up the last ligand", "definition": "[the starting surface] + N₂H₄ → [the surface with 1 N₂H₄ on its Co atom]", "eV": {"r²SCAN+rVV10": -1.99, "HSE06-D3(BJ)": -2.08, "rev-vdW-DF2": -1.69, "RPBE": -1.22}, "agreement": "The 3 methods with dispersion agree on the sign, and span 0.39 eV, or 20% of r²SCAN+rVV10's value. RPBE, without dispersion, has the same sign as r²SCAN+rVV10."}, {"quantity": "energy for the atom to leave with its ligands", "definition": "[the surface with 1 N₂H₄ on its Co atom] → [the surface without its Co atom and 2 Cl] + CoCl₂(N₂H₄)", "eV": {"r²SCAN+rVV10": 2.22, "HSE06-D3(BJ)": 2.19, "rev-vdW-DF2": 1.92, "RPBE": 0.68}, "agreement": "The 3 methods with dispersion agree on the sign, and span 0.30 eV, or 14% of r²SCAN+rVV10's value. RPBE, without dispersion, has the same sign as r²SCAN+rVV10."}, {"quantity": "energy for the atom to leave as its plain halide", "definition": "[the starting surface] → [the surface without its Co atom and 2 Cl] + CoCl₂", "eV": {"r²SCAN+rVV10": 1.56, "HSE06-D3(BJ)": 1.38, "rev-vdW-DF2": 1.44, "RPBE": 0.37, "ωB97M-V": 1.33}, "agreement": "The 4 methods with dispersion agree on the sign, and span 0.23 eV, or 15% of r²SCAN+rVV10's value. RPBE, without dispersion, has the same sign as r²SCAN+rVV10."}, {"quantity": "energy of the whole removal from this site", "definition": "[the starting surface] + N₂H₄ → [the surface without its Co atom and 2 Cl] + CoCl₂(N₂H₄)", "eV": {"r²SCAN+rVV10": 0.23, "HSE06-D3(BJ)": 0.11, "rev-vdW-DF2": 0.24, "RPBE": -0.54, "ωB97M-V": 0.09}, "agreement": "The 4 methods with dispersion agree on the sign, and span 0.15 eV, or 65% of r²SCAN+rVV10's value. RPBE, without dispersion, has the opposite sign to r²SCAN+rVV10."}, {"quantity": "energy of the whole removal from the bulk crystal", "definition": "[one Co atom's share of the bulk crystal] + N₂H₄ → CoCl₂(N₂H₄)", "eV": {"r²SCAN+rVV10": 0.97, "HSE06-D3(BJ)": 1.08, "rev-vdW-DF2": 0.68, "RPBE": -0.14, "ωB97M-V": 1.13}, "agreement": "The 4 methods with dispersion agree on the sign, and span 0.45 eV, or 46% of r²SCAN+rVV10's value. RPBE, without dispersion, has the opposite sign to r²SCAN+rVV10."}], "notes": ["With 1 N₂H₄, the Co atom has moved 3.9 Å from its place in the rebuilt surface.", "In rev-vdW-DF2 a slab has next to no gap where r²SCAN+rVV10 gives it one, so those values are less sure.", "HSE06-D3(BJ)'s values are less sure, since the program warned of the starting surface, the surface with 1 N₂H₄ on its Co atom and the surface without its Co atom and 2 Cl (dispersion reference change)."], "states": {"about": "All of these are r²SCAN+rVV10's, unless a key names another method. An atom's number is its place in the cell, and a bonded neighbour is any atom within about 1.3 times the sum of the covalent radii. Atoms' moments are Hirshfeld's. A slab's gap and edges are those of the whole thin slab at its k-points, surface states and underside included, so they aren't the material's own. Where a molecule has no bound empty level, its LUMO is a state of its box. The dipole is the whole cell's, and is positive where its positive end is on top. Numbers differ from state to state. Positions are those of the reacting atom, its ligands and their bonded neighbours, or of the atoms around a vacancy, with the vacuum along +z.", "each": [{"state": "the starting surface", "formula": "Co₂₅Cl₅₀", "other_starts_relaxed_by_dft_lie_higher_by_eV": [0.15], "bonded_neighbours_Å": {"Co73": "Cl74 2.19, Cl75 2.19, Cl63 2.30, Cl45 2.39"}, "bonds_that_tie_it_to_the_surface_Å": {"Co73": [2.19, 2.19, 2.3, 2.39]}, "bader_charges_e": {"Co73": 1.1}, "moments_muB": {"cell": 75.0, "Co73": 2.51, "sizes on the other Co": "2.62 to 2.64"}, "gap_eV": {"r²SCAN+rVV10": 1.24, "HSE06-D3(BJ)": 3.71}, "band_edges_from_the_vacuum_eV": {"r²SCAN+rVV10": {"highest_filled": -6.59, "lowest_empty": -5.35}, "HSE06-D3(BJ)": {"highest_filled": -7.79, "lowest_empty": -4.08}}, "dipole_e_Å": -0.15, "positions_Å": "Cl45 9.24 -4.32 13.93; Cl63 7.39 -1.58 14.16; Co73 8.33 -3.00 15.70; Cl74 10.11 -1.91 16.36; Cl75 6.64 -4.23 16.36"}, {"state": "the surface with 1 N₂H₄ on its Co atom", "formula": "Co₂₅N₂H₄Cl₅₀", "other_starts_relaxed_by_dft_lie_higher_by_eV": [0.54], "bonded_neighbours_Å": {"Co73": "N76 2.08, Cl75 2.14, Cl74 2.27, Cl62 2.31"}, "bonds_that_tie_it_to_the_surface_Å": {"Co73": [2.27, 2.31]}, "ligands'_bonds_to_metal_atoms_Å": ["N₂H₄: N76–Co73 2.08, N77–Co10 2.16"], "rise_from_its_starting_place_Å": 0.38, "bader_charges_e": {"Co73": 1.17, "N76": -0.74, "sum over the ligands": 0.18}, "moments_muB": {"cell": 75.0, "Co73": 2.58, "sizes on the other Co": "2.62 to 2.64"}, "gap_eV": {"r²SCAN+rVV10": 1.06, "HSE06-D3(BJ)": 3.71}, "band_edges_from_the_vacuum_eV": {"r²SCAN+rVV10": {"highest_filled": -5.73, "lowest_empty": -4.67}, "HSE06-D3(BJ)": {"highest_filled": -7.04, "lowest_empty": -3.33}}, "dipole_e_Å": 0.37, "positions_Å": "Co10 12.67 0.12 13.82; Cl62 10.25 0.53 13.80; Co73 9.86 0.53 16.08; Cl74 9.82 -1.73 16.31; Cl75 8.59 1.94 17.08; N76 11.83 0.95 16.60; N77 12.67 -0.03 15.97; H78 11.99 0.97 17.61; H79 12.10 1.85 16.21; H80 13.63 0.04 16.30; H81 12.30 -0.95 16.22"}, {"state": "N₂H₄", "formula": "N₂H₄", "other_starts_relaxed_by_dft_lie_higher_by_eV": [0.12], "bader_charges_e": {"N1": -0.69}}, {"state": "the surface without its Co atom and 2 Cl", "formula": "Co₂₄Cl₄₈", "other_starts_relaxed_by_dft_lie_higher_by_eV": [1.27], "bonded_neighbours_Å": {"Cl62": "Co15 2.32, Co17 2.32", "Cl45": "Co7 2.42, Co17 2.49, Co15 2.49", "Co17": "Cl62 2.32, Cl63 2.32, Cl47 2.35, Cl49 2.49, Cl45 2.49", "Co15": "Cl62 2.32, Cl72 2.32, Cl44 2.35, Cl60 2.49, Cl45 2.49", "Cl72": "Co10 2.32, Co15 2.32", "Co10": "Cl61 2.32, Cl72 2.32, Cl58 2.35, Cl60 2.49, Cl59 2.49"}, "moments_muB": {"cell": 72.0, "sizes on the other Co": "2.62 to 2.64"}, "gap_eV": {"r²SCAN+rVV10": 1.56, "HSE06-D3(BJ)": 3.9}, "dipole_e_Å": 0.01, "positions_Å": "Co10 17.50 11.90 13.64; Co15 14.56 9.95 13.64; Co17 11.62 8.00 13.64; Cl45 14.06 7.51 13.74; Cl62 12.31 10.15 14.15; Cl72 15.25 12.10 14.15"}, {"state": "CoCl₂(N₂H₄)", "formula": "CoN₂H₄Cl₂", "other_starts_relaxed_by_dft_lie_higher_by_eV": [0.02, 0.02], "bonded_neighbours_Å": {"Co1": "N4 2.05, Cl3 2.11, Cl2 2.15"}, "bader_charges_e": {"Co1": 1.11, "Cl2": -0.63, "Cl3": -0.61, "N4": -0.75}, "moments_muB": {"molecule": 3.0, "Co1": 2.57, "Cl3": 0.19, "Cl2": 0.15}, "homo_lumo_gap_eV": {"r²SCAN+rVV10": 1.82, "HSE06-D3(BJ)": 4.24}, "positions_Å": "Co1 7.63 6.64 8.54; Cl2 6.96 6.26 6.54; Cl3 7.99 5.92 10.49; N4 7.99 8.65 8.36; N5 8.84 8.92 7.23; H6 8.48 8.96 9.19; H7 7.10 9.14 8.31; H8 8.48 8.34 6.47; H9 8.75 9.89 6.96"}, {"state": "CoCl₂", "formula": "CoCl₂", "bonded_neighbours_Å": {"Co1": "Cl2 2.06, Cl3 2.06"}, "bader_charges_e": {"Co1": 1.06, "Cl3": -0.53}, "moments_muB": {"molecule": 3.0, "Co1": 2.58, "Cl2": 0.21, "Cl3": 0.21}}]}, "run_times": ["r²SCAN+rVV10 relaxation in our DFT code, with the learned potential PET-MAD choosing the steps, 9 runs (72 to 81 atoms): 349 to 1,624 s each on 16 vCPUs (AMD EPYC, AMD EPYC 9755).", "r²SCAN+rVV10 single point in our DFT code, with a search for lower electronic states, 9 runs (72 to 81 atoms): 265 to 727 s each on 16 vCPUs (AMD EPYC, AMD EPYC 9755).", "search for low forms with the learned potential PET-MAD and D3(BJ), 5 runs (72 to 81 atoms): 703 to 1,332 s each on 16 vCPUs (AMD EPYC, Intel Xeon).", "search for low forms with the learned potential PET-MAD and D3(BJ) (75 atoms): 936 s on 32 vCPUs (AMD EPYC).", "rev-vdW-DF2 single point in our DFT code, with a search for lower electronic states, 4 runs (72 to 81 atoms): 110 to 640 s each on 16 vCPUs (AMD EPYC, AMD EPYC 9755).", "RPBE single point in our DFT code, with a search for lower electronic states, 4 runs (72 to 81 atoms): 76 to 450 s each on 16 vCPUs (AMD EPYC, AMD EPYC 9755).", "HSE06-D3(BJ) single point in our DFT code, with a search for lower electronic states, 4 runs (72 to 81 atoms): 45 to 46 s each on one H100.", "ωB97M-V single point in our DFT code, with a search for lower electronic states, 2 runs (72 to 75 atoms): 138 to 149 s each on one H100.", "anneals by molecular dynamics, and relaxations with a learned potential, and not DFT, 3 runs (72 to 81 atoms): 70 to 110 s each on one shared H100.", "search for a molecule's low forms with the learned potential OrbMol-v2, 3 runs (3 to 9 atoms): 11 to 39 s each on 8 vCPUs (AMD EPYC, Intel Xeon).", "r²SCAN+rVV10 relaxation of a molecule in our DFT code, with the learned potential OrbMol-v2 choosing the steps, 6 runs (3 to 9 atoms): 25 to 458 s each on 16 vCPUs (AMD EPYC, Intel Xeon).", "r²SCAN+rVV10 single point of a molecule in our DFT code, with a search for lower electronic states, 3 runs (3 to 6 atoms): 27 to 79 s each on 8 vCPUs (AMD EPYC).", "rev-vdW-DF2 single point of a molecule in our DFT code, with a search for lower electronic states, 2 runs (3 to 6 atoms): 40 to 45 s each on 8 vCPUs (AMD EPYC).", "RPBE single point of a molecule in our DFT code, with a search for lower electronic states, 2 runs (3 to 6 atoms): 24 to 25 s each on 8 vCPUs (AMD EPYC).", "HSE06-D3(BJ) single point of a molecule in our DFT code, with a search for lower electronic states (6 atoms): 21 s on 8 vCPUs (AMD EPYC).", "ωB97M-V single point of a molecule in our DFT code, with a search for lower electronic states (6 atoms): 74 s on 8 vCPUs (AMD EPYC).", "ωB97M-V single point in our DFT code, with a search for lower electronic states (72 atoms): 126 s on one H200.", "r²SCAN+rVV10 single point of a molecule in our DFT code, with a search for lower electronic states, 3 runs (9 atoms): 91 to 144 s each on 16 vCPUs (AMD EPYC).", "rev-vdW-DF2 single point of a molecule in our DFT code, with a search for lower electronic states (9 atoms): 194 s on 16 vCPUs (Intel Xeon).", "RPBE single point of a molecule in our DFT code, with a search for lower electronic states (9 atoms): 23 s on 16 vCPUs (AMD EPYC).", "HSE06-D3(BJ) single point of a molecule in our DFT code, with a search for lower electronic states (9 atoms): 16 s on one H100.", "ωB97M-V single point of a molecule in our DFT code, with a search for lower electronic states (9 atoms): 32 s on one H100.", "HSE06-D3(BJ) single point of a molecule in our DFT code, with a search for lower electronic states (3 atoms): 17 s on one H200.", "ωB97M-V single point of a molecule in our DFT code, with a search for lower electronic states (3 atoms): 27 s on one H200.", "r²SCAN+rVV10 single point of the bulk crystal in our DFT code, with a search for lower electronic states (3 atoms): 8 s on 16 vCPUs (AMD EPYC).", "rev-vdW-DF2 single point of the bulk crystal in our DFT code, with a search for lower electronic states (3 atoms): 6 s on 16 vCPUs (AMD EPYC).", "RPBE single point of the bulk crystal in our DFT code, with a search for lower electronic states (3 atoms): 6 s on 16 vCPUs (AMD EPYC).", "HSE06-D3(BJ) single point of the bulk crystal in our DFT code, with a search for lower electronic states (3 atoms): 100 s on 16 vCPUs (AMD EPYC).", "ωB97M-V single point of the bulk crystal in our DFT code, with a search for lower electronic states (3 atoms): 30 s on one H200."]}